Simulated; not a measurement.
{"formula": "LaAgGa", "space_group": "P-6m2", "property": "orbital make-up of the electronic states", "method": {"name": "r²SCAN, with Löwdin's projections of the states", "program": "our DFT code", "known_error": "In our tests on 61 crystals, our DFT code and VASP agreed within 0.05 eV on a centre and 1 point on a share nine times in ten, but another choice of orbitals often changes a share by 10 to 60% of itself, and typically moves a centre by 0.1 eV, or by 0.3 for an early metal's d and 0.7 for a metal's p."}, "notes": ["Our DFT code projects the states on free atoms' orbitals, made orthogonal by Löwdin's method, and our own script averages over energy, so counts and shares are approximate.", "A shell's centre is the mean energy of the middle 80% of its filled states, over all its element's atoms, and its marks are the means around their 10% and 90% points. Its count includes its share of the bonds, so a formally empty shell has one too.", "Energies are from the Fermi level, and states are counted down to −12 eV, or −17 for La 5d, Ga 4s and Ga 4p. A shell may have gaps between its marks, so its centre is a mean and needn't be a level. Weight in a distant band can pull a mark far out, and the centre too.", "Densities of states are of both spins, and are converged to about 5%, except beside narrow peaks and in dips. Those at the Fermi level are averaged over about 0.1 eV, so beside a steep edge they take in its tail.", "The rest of the states lies in shells that aren't named, such as most elements' outer s, or in no orbital, as between the atoms. Most metals' empty p shells aren't projected on, so their neighbours' counts and shares take in part of that weight.", "The d shell of La is wide enough to take in part of the neighbours' states, so its weight in the filled states and at the Fermi level can be too high.", "The f shell of La is empty in the free atom, so its count is mixed in from other states, and its weight in the filled states and at the Fermi level depends much on the projection."], "caution": "The crystal's structure or ground state is in some doubt; see the notes after the results.", "structure": {"cell": {"a": 4.708, "c": 7.499}, "sites": [["La", "1a", 0, 0, 0], ["La", "1b", 0, 0, 0.5], ["Ag", "2h", "1/3", "2/3", 0.2445], ["Ga", "2i", "2/3", "1/3", 0.2799]], "relaxed_in": "r²SCAN", "starting_structure": "a calculated one from the Alexandria database"}, "values": {"filled_shells": {"La 5d": {"electrons_per_atom": 2.1, "centre_eV": -2.3, "lower_mark_eV": -6.2, "upper_mark_eV": -0.4}, "La 4f": {"electrons_per_atom": 0.2, "centre_eV": -1.47, "lower_mark_eV": -5.2, "upper_mark_eV": -0.3}, "Ag 4d": {"electrons_per_atom": 9.7, "centre_eV": -5.25, "lower_mark_eV": -5.7, "upper_mark_eV": -4.7}, "Ga 4s": {"electrons_per_atom": 1.3, "centre_eV": -6.16, "lower_mark_eV": -7.3, "upper_mark_eV": -2.8}, "Ga 4p": {"electrons_per_atom": 2.3, "centre_eV": -1.71, "lower_mark_eV": -4.7, "upper_mark_eV": -0.4}}, "states_at_the_fermi_level_per_eV_per_atom": 0.43, "mean_states_per_eV_per_atom_in_ranges_from_the_fermi_level": {"−1.5 to 0 eV": 0.64, "−0.3 to 0 eV": 0.27, "0 to 0.3 eV": 0.72, "0 to 1.5 eV": 0.65}, "shares_at_the_fermi_level_percent": {"La 5d": 57, "Ga 4p": 20, "La 4f": 5, "Ag 4d": 3, "Ga 4s": 1, "the rest": 14}, "states_at_the_fermi_level_per_eV_per_atom_of_its_element": {"La 5d": 0.74, "La 4f": 0.067, "Ag 4d": 0.035, "Ga 4s": 0.015, "Ga 4p": 0.26}}, "ground_state": {"method": "r²SCAN", "program": "our DFT code", "energy_above_hull_meV_per_atom": 24, "magnetic_order": "none"}, "notes_on_the_results": {"notes": ["Within 1.5 eV of the Fermi level the density of states, per eV and atom and averaged over about 0.1 eV, is highest (1.07) at −0.55 eV. It stays above half of that from −1.48 to −0.33 eV. Within 1.5 eV of the Fermi level it is lowest (0.23) at −0.15 eV.", "The remaining notes are on the crystal's structure and ground state.", "The crystal lies 24 meV per atom above another structure of this formula, one built by analogy with a form of CeAgGa, in space group Imm2."]}, "run_times": {"this_property": ["Our DFT code, r²SCAN single point with density of states (6 atoms, 405 k-points, 2,304-point k-mesh for the density of states): 56 s on 4 vCPUs (Intel Xeon)."]}}